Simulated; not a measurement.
{"formula": "La2RhAgGa", "space_group": "P2_1/m", "property": "Bader charges", "method": {"name": "r²SCAN, with Bader's analysis of the density", "program": "our DFT code", "known_error": "In our tests on over 100 crystals, our DFT code's and VASP's mean charges of an element differed by 0.01 e in the median, and by about 0.3 e at most, in perchlorates, where our DFT code's match a calculation with all the electrons."}, "notes": ["A Bader charge is not an oxidation state: in a salt it's usually smaller, and in an alloy it also counts how the atoms share the space.", "Our own script averages the atoms' charges, and gives any maximum of the density on a bond between two like atoms of a non-metal or metalloid to those atoms.", "Electrons between the atoms, as in an electride, count as an atom's unless the density has a maximum there."], "values": {"mean_charges_e": {"La": 1.33, "Rh": -1.35, "Ag": -1.08, "Ga": -0.23}, "mean_basin_volumes_Å3": {"La": 24.6, "Rh": 24.6, "Ag": 29.3, "Ga": 20.0}}, "structure": {"cell": {"a": 7.45, "b": 4.506, "c": 7.783, "beta": 109.59}, "sites": [["La", "2e", 0.1393, 0.25, 0.3535], ["La", "2e", 0.275, 0.25, 0.9484], ["Rh", "2e", 0.8748, 0.25, 0.9021], ["Ag", "2e", 0.6546, 0.25, 0.3461], ["Ga", "2e", 0.5466, 0.25, 0.677]], "relaxed_in": "r²SCAN", "starting_structure": "a calculated one from the Alexandria database"}, "ground_state": {"method": "r²SCAN", "program": "our DFT code", "energy_above_hull_meV_per_atom": 76, "magnetic_order": "none"}, "run_times": {"this_property": ["Our DFT code, r²SCAN single point with Bader charges (10 atoms, 378 k-points): 23 s on 16 vCPUs (AMD EPYC)."]}}